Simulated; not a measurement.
{"formula": "C4H20Cl4CoN2O4", "space_group": "P-1", "property": "orbital make-up of the electronic states", "method": {"name": "r²SCAN+U+rVV10 (U = 2.3 eV on Co), with Löwdin's projections of the states", "program": "our DFT code", "known_error": "In our tests on eleven compounds of Cr to Ni, VASP's U, which acts on other orbitals than our DFT code's, gave the d states 1 to 9 points more of the valence edge, in one made the lowest empty state another band's, and moved the d states' centre up by up to 0.4 eV and the anion's p down by up to 0.6 in the five where those were compared, while another choice of orbitals often changes a share by 10 to 60% of itself."}, "notes": ["Our DFT code projects the states on free atoms' orbitals, made orthogonal by Löwdin's method, and our own script averages over energy, so counts and shares are approximate.", "A shell's centre is the mean energy of the middle 80% of its filled states, over all its element's atoms, and its marks are the means around their 10% and 90% points. Its count includes its share of the bonds, so a formally empty shell has one too.", "What a shell has below the lowest energy that is counted, as in the 2s bands of N, O and F, is left out, so its count can be short.", "Energies are from the valence-band top, and states are counted down to −12 eV. A shell may have gaps between its marks, so its centre is a mean and needn't be a level. Weight in a distant band can pull a mark far out, and the centre too.", "The U lowers the filled states of the shell that it acts on and raises the empty ones, so these figures depend on its size.", "The shares of the highest filled and the lowest empty state are means over any states that are degenerate with them. Those within 0.3 eV can differ, since a flatter band nearby can outweigh that state.", "The rest of the states lies in shells that aren't named, such as most elements' outer s, or in no orbital, as between the atoms. Most metals' empty p shells aren't projected on, so their neighbours' counts and shares take in part of that weight.", "The remaining notes are on the crystal's structure and ground state.", "In our tests on oxides, the gap in r²SCAN with a U missed measured ones by 0.5 eV on average, and was about as often too wide as too narrow.", "r²SCAN+U+rVV10 can choose the wrong magnetic order, or give one to a crystal that really has none."], "caution": "The crystal's structure or ground state is in some doubt; see the notes after the results.", "values": {"filled_shells": {"N 2p": {"electrons_per_atom": 3.9, "centre_eV": -7.86, "lower_mark_eV": -9.4, "upper_mark_eV": -4.7}, "H 1s": {"electrons_per_atom": 0.5, "centre_eV": -6.3, "lower_mark_eV": -9.7, "upper_mark_eV": -2.9}, "Co 3d": {"electrons_per_atom": 7.2, "centre_eV": -2.2, "lower_mark_eV": -4.9, "upper_mark_eV": -0.1}, "C 2p": {"electrons_per_atom": 2.8, "centre_eV": -5.5, "lower_mark_eV": -8.8, "upper_mark_eV": -2.7}, "O 2p": {"electrons_per_atom": 4.9, "centre_eV": -4.68, "lower_mark_eV": -8.1, "upper_mark_eV": -1.3}, "Cl 3p": {"electrons_per_atom": 5.7, "centre_eV": -1.43, "lower_mark_eV": -2.4, "upper_mark_eV": -0.7}}, "shares_within_0.3_eV_of_the_valence_band_top_percent": {"Co 3d": 52, "Cl 3p": 38, "O 2p": 7, "H 1s": 1, "C 2p": 1, "the rest": 1}, "shares_within_0.3_eV_of_the_conduction_band_bottom_percent": {"Co 3d": 95, "O 2p": 2, "Cl 3p": 1, "the rest": 1}, "shares_of_the_highest_filled_state_percent": {"Cl 3p": 58, "Co 3d": 25, "O 2p": 15, "the rest": 2}, "shares_of_the_lowest_empty_state_percent": {"Co 3d": 95, "O 2p": 2, "H 1s": 1, "the rest": 2}, "other_spins_edge_below_the_valence_band_top_eV": 0.02, "other_spins_edge_above_the_conduction_band_bottom_eV": 1.45, "top_and_bottom_have_opposite_spins": true}, "structure": {"cell": {"a": 6.227, "b": 6.551, "c": 8.347, "alpha": 83.02, "beta": 86.02, "gamma": 85.74}, "sites": [["N", "2i", 0.309, 0.2568, 0.4266], ["H", "2i", 0.0384, 0.4988, 0.2283], ["H", "2i", 0.0893, 0.8061, 0.73], ["H", "2i", 0.1715, 0.4367, 0.0446], ["H", "2i", 0.2146, 0.8024, 0.2349], ["H", "2i", 0.2205, 0.3689, 0.4829], ["H", "2i", 0.231, 0.1225, 0.4505], ["H", "2i", 0.3941, 0.8466, 0.1013], ["H", "2i", 0.4362, 0.1948, 0.1978], ["H", "2i", 0.4567, 0.2344, 0.4787], ["H", "2i", 0.4435, 0.4549, 0.2367], ["Co", "1a", 0, 0, 0], ["C", "2i", 0.1348, 0.3788, 0.1706], ["C", "2i", 0.3449, 0.3221, 0.25], ["O", "2i", 0.0086, 0.2046, 0.173], ["O", "2i", 0.2417, 0.8181, 0.1172], ["Cl", "2i", 0.2088, 0.7504, 0.4907], ["Cl", "2i", 0.277, 0.1623, 0.8174]], "relaxed_in": "r²SCAN+U+rVV10 (U = 2.3 eV on Co)", "starting_structure": "a measured one from the Crystallography Open Database"}, "ground_state": {"method": "r²SCAN+U+rVV10", "program": "our DFT code", "energy_above_hull_meV_per_atom": 79, "magnetic_order": "ferromagnetic", "kind_of_order_is_decided_in_this_method": false}, "notes_on_the_results": {"notes": ["The remaining notes are on the crystal's structure and ground state.", "The magnetic order is undecided, since the lowest states are too close to rank with confidence.", "The gap depends on the order: in r²SCAN+U+rVV10 and on the same k-points, another state, with opposed spins and no net moment, has a gap that is 0.10 eV wider.", "The electrons with a U may settle in several states, and this is the lowest that a search found in this cell."]}, "run_times": {"this_property": ["Our DFT code, r²SCAN+U+rVV10 single point with density of states (35 atoms, 48 k-points, 567-point k-mesh for the density of states, spin-polarised): 2.5 min on 16 vCPUs (Intel Xeon)."]}}